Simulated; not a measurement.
{"formula": "CaNi2Sn", "space_group": "Pmma", "property": "Bader charges", "method": {"name": "r²SCAN, with Bader's analysis of the density", "program": "our DFT code", "known_error": "In our tests on over 100 crystals, our DFT code's and VASP's mean charges of an element differed by 0.01 e in the median, and by about 0.3 e at most, in perchlorates, where our DFT code's match a calculation with all the electrons."}, "notes": ["Sites are numbered by element in the order of the structure's list, and are given only where an element's atoms differ by 0.05 e or more.", "A Bader charge is not an oxidation state: in a salt it's usually smaller, and in an alloy it also counts how the atoms share the space.", "Our own script averages the atoms' charges, and gives any maximum of the density on a bond between two like atoms of a non-metal or metalloid to those atoms.", "Electrons between the atoms, as in an electride, count as an atom's unless the density has a maximum there.", "The values leave out spin–orbit coupling."], "values": {"mean_charges_e": {"Ca": 1.34, "Ni": -0.42, "Sn": -0.5}, "charges_of_unlike_sites_e": {"Ni1": -0.39, "Ni2": -0.45}, "mean_basin_volumes_Å3": {"Ca": 13.6, "Ni": 14.8, "Sn": 29.5}}, "structure": {"cell": {"a": 5.137, "b": 4.033, "c": 7.021}, "sites": [["Ca", "2e", 0.25, 0, 0.2901], ["Ni", "2b", 0, 0.5, 0], ["Ni", "2e", 0.25, 0, 0.8983], ["Sn", "2f", 0.25, 0.5, 0.6749]], "relaxed_in": "r²SCAN", "starting_structure": "a calculated one from the Alexandria database"}, "ground_state": {"method": "r²SCAN", "program": "our DFT code", "energy_above_hull_meV_per_atom": 44, "magnetic_order": "none", "kind_of_order_is_decided_in_this_method": false}, "run_times": {"this_property": ["Our DFT code, r²SCAN single point with Bader charges (8 atoms, 630 k-points): 52 s on 4 vCPUs (Intel Xeon)."]}}